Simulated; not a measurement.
{"fragment": "SiH2OC(CH3)(CHC(CH3)(O))", "formula": "SiC5H9O2", "face": "Ir(100)", "about": "Part of a network of reactions for the thermal atomic layer deposition of Ir on itself. The slab was cut from the crystal at rev-vdW-DF2's lattice (a = 3.859 Å), and is 7.7 Å thick, with its lowest 60% of atoms held. In rev-vdW-DF2 its surface energy is 22% above that of the lowest face that was tried, (111). In rev-vdW-DF2's tests of this slab with Cl, CO and an adatom, a finer k-mesh than the energies' moved an energy of adsorption by up to 0.009 eV (0.5%), a wider cell (where the site was the same) by 0.02 eV (0.9%), and more held layers by 0.06 eV (3.3%), where the percentages are of those energies' mean size. This face is as it was cut. A real clean Ir(100) takes on a denser, nearly hexagonal top layer, which many adsorbates undo, and which wasn't calculated.", "method": "Plane-wave PAW DFT. rev-vdW-DF2 made the structures and vibrations, from starts that learned potentials proposed, and r²SCAN+rVV10, optB88-vdW and RPBE are single points on those structures. optB88-vdW is close kin to rev-vdW-DF2, so their agreement shows little, and RPBE has no dispersion, so it binds large fragments too weakly. A star marks what is adsorbed. Each fragment is alone in its cell on a clean face, where a film that grows is crowded and rough. Energies are electronic, with no zero-point energy unless they say so. The slab is Ir80, with its lowest 48 atoms held, in a cell of 1.19 nm² by 25 Å, with a dipole correction. Its k-mesh is 2×2 shifted for structures and 3×3 shifted for energies, which are extrapolated from a Gaussian smearing of 0.2 eV. Each energy had a search for lower electronic states. rev-vdW-DF2's also tested for a magnet, and the other methods have spin only where it found one. Free molecules and solids were relaxed in rev-vdW-DF2 too, in cells and meshes of their own, and each method has one cutoff for them and the slab. Atoms count as bonded within 1.22 times the sum of their covalent radii plus 0.1 Å, and hollows of different stacking aren't told apart. Wavenumbers are with the slab held still, so by the reduced mass the stretch of a bond to one of its atoms is too low, by up to about half where that atom is much the lighter.", "search": "The learned potential PET-MAD relaxed 112 starts, which were made by docking it at random sites. It then tried 96 changes to the lowest. Another learned potential relaxed 144 more starts. DFT relaxed 5 of the proposed structures.", "known_errors": ["Against 9 binding energies of H, O and small molecules on Ru, Rh and Ir, derived from measurements, the mean absolute error was 0.33 eV (29% of the mean size) in rev-vdW-DF2, 0.49 (43%) in r²SCAN+rVV10, 0.33 (29%) in optB88-vdW and 0.29 (25%) in RPBE. In rev-vdW-DF2, all of them were too strong. RPBE's error is mostly that of NH₃ and two alkanes, which it binds too weakly or not at all. In rev-vdW-DF2, 7 differences between them of over 0.2 eV (0.61 on average) were 25% off, and 100% had the right sign. So rev-vdW-DF2 missed our pass mark (0.2 eV and 25%, with differences under 50% off and 85% right in sign). Trends between faces are barely tested. No measured case had a halogen, a precursor or a large ligand, or was on Mo or a compound.", "A random 75 early fragments were searched again, about three times as hard and from another seed. In rev-vdW-DF2 that found a state over 0.1 eV lower (3% of a mean formation energy) in 6 of them, by at most 0.8 eV. The larger ones among them had had about 50 to 65 starts on PET-MAD, where later ones have 112."], "first_starts_that_became_something_else_on_PET-MAD": {"SiHOC(CH3)(CHC(CH3)(O))* + H*": 54, "cyclo[C(CH3)(CHC(CH3)(O))OSi]* + 2 H*": 16, "acac* + SiH* + H*": 12, "SiOC(CH3)(CHC(CH3)(O))* + 2 H*": 7, "others": 13}, "formation_energy_eV": {"reaction": "5 CH4(g) + 2 H2O(g) + SiH4(g) → SiH2OC(CH3)(CHC(CH3)(O))* + 9.5 H2(g)", "rev-vdW-DF2": 1.65, "r²SCAN+rVV10": 1.75, "optB88-vdW": 1.62, "RPBE": 4.77, "range": "3.15 eV, 129% of their mean size (0.13 eV without RPBE)", "signs": "agree"}, "in_rev-vdW-DF2": {"bonded": "C to 1 Ir (×2); O to 1 Ir (×2); C to 2 Ir; Si to 2 Ir", "bonds_to_the_slab_Å": {"C5–Ir(s)": [2.2], "O6–Ir(s)": [2.0], "C7–Ir(s)": [2.37, 2.44], "C9–Ir(s)": [2.1], "O14–Ir(s)": [2.31], "Si15–Ir(s)": [2.35, 2.85]}, "own_bonds_Å": {"C1–C5": 1.51, "C5–O6": 1.35, "C5–C7": 1.47, "C7–C9": 1.48, "C9–C10": 1.52, "C9–O14": 1.42, "O14–Si15": 1.78, "Si15–H16": 1.5, "Si15–H17": 1.49}, "bader_charge_e": 0.04, "bader_charges_e": {"C1": 0.03, "C5": 0.54, "O6": -0.96, "C7": -0.12, "C9": 0.39, "C10": 0.03, "O14": -1.21, "Si15": 2.41}, "work_function_eV": {"clean": 5.81, "with_it": 4.95}, "d_band_centre_of_the_bonded_atoms_when_clean_eV": -2.02, "largest_move_of_a_slab_atom_Å": 0.11, "wavenumbers_cm-1": "74 91 126 156 173 202 228 239 267 293 294 314 336 355 410 449 494 513 553 588 633 688 749 811 838 894 925 931 984 995 1012 1053 1135 1171 1226 1340 1351 1362 1408 1409 1418 1420 2123 2144 2916 2916 2975 2990 3022 3031 3067", "poses_and_their_eV_above_it_on_the_structures_mesh": [["C to 1 Ir (×2); O to 1 Ir (×2); C to 2 Ir; Si to 2 Ir", 0.0], ["C to 1 Ir (×3); O to 2 Ir; Si to 1 Ir", 0.15], ["O to 1 Ir (×2); C to 1 Ir (×2); Si to 2 Ir", 0.23], ["C to 1 Ir (×3); O to 2 Ir; Si to 1 Ir", 0.23], ["C to 1 Ir (×3); O to 1 Ir; Si to 1 Ir", 0.41]], "structure_Å": "C1 0.00 0.00 3.04; H2 -0.21 0.39 4.06; H3 0.05 -1.10 3.07; H4 0.98 0.40 2.72; C5 -1.08 0.49 2.10; O6 -1.12 1.84 2.00; C7 -2.32 -0.29 2.04; H8 -2.20 -1.30 2.43; C9 -3.73 0.14 2.09; C10 -4.60 -0.67 3.04; H11 -4.45 -0.32 4.07; H12 -5.66 -0.58 2.78; H13 -4.33 -1.73 2.97; O14 -3.95 1.55 2.19; Si15 -5.57 2.30 2.22; H16 -6.37 1.52 3.22; H17 -5.18 3.59 2.87; Ir(s) -0.95 -0.41 0.10; Ir(s) -0.98 2.37 0.07; Ir(s) -3.76 -0.43 0.07; Ir(s) -3.73 2.38 0.05; Ir(s) -6.45 2.34 0.04"}, "run_times": ["a search for a fragment's poses with the learned potential PET-MAD (97 atoms): 1,188 s on 16 vCPUs (Intel Xeon).", "relaxations with a learned potential, and not DFT (97 atoms): 32 s on one shared H100.", "rev-vdW-DF2 relaxation of a slab, 6 runs (80 to 97 atoms): 58 to 246 s each on 16 vCPUs (AMD EPYC, Intel Xeon).", "rev-vdW-DF2 single point on a slab, with a search for lower electronic states, 3 runs (80 to 97 atoms): 29 to 806 s each on 16 vCPUs (AMD EPYC, Intel Xeon).", "r²SCAN+rVV10 single point on a slab, with a search for lower electronic states, 2 runs (80 to 97 atoms): 193 to 269 s each on 16 vCPUs (AMD EPYC, Intel Xeon).", "optB88-vdW single point on a slab, with a search for lower electronic states, 2 runs (80 to 97 atoms): 49 to 140 s each on 16 vCPUs (AMD EPYC, Intel Xeon).", "RPBE single point on a slab, with a search for lower electronic states, 2 runs (80 to 97 atoms): 56 to 129 s each on 16 vCPUs (AMD EPYC, Intel Xeon).", "rev-vdW-DF2 force constants of an adsorbate by finite differences in the DFT code, 3 runs (97 atoms): 833 to 1,822 s each on 16 vCPUs (AMD EPYC, Intel Xeon)."]}